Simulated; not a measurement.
{"property": "core-level binding energies and their shifts (XPS)", "surface": "bare bixbyite Y₂O₃(111)", "species": "MoF6 (molybdenum hexafluoride), after a reaction on the surface. It is split into F5Mo (bonded to the surface's O and Y) and F (bonded to the surface's Y). Within the adsorbate 1 Mo–F bond opened. Within the slab 1 Y–O bond opened.", "structure_from": "r²SCAN+rVV10 in our DFT code relaxed it, after a search with a learned potential. That search was for the whole adsorbate and met this product on the way, so other products may lie lower, and the barrier to it wasn't calculated. In that functional it lies at -3.77 eV from the clean slab and the free adsorbate.", "series": ["Core levels of the products of the adsorption of compounds of Mo on bare bixbyite Y₂O₃(111), changing the ligands", "Core levels of the products of the adsorption of the compounds MF6 on bare bixbyite Y₂O₃(111), changing the central atom M", "Core levels of the products of the adsorption of MoF6 on bare oxides, changing the oxide", "Core levels of the products of the adsorption of MoF6 on bixbyite Y₂O₃(111), changing how the surface is ended"], "slab": "The slab was cut from the bulk crystal, with 3 trilayers, of which the lowest is held. Its back is bare and relaxed. Here its cell has 72 O, 48 Y, Mo and 6 F in all, on 1.94 nm², which makes 0.52 of the added species per nm².", "definition": "A binding energy is the energy that takes one electron out of that atom's core shell, with the other electrons relaxed and the nuclei held, as in the main line of an X-ray photoelectron spectrum (XPS). It counts from the clean face's vacuum level, with the substrate's own lines held where they are on the clean face, as spectra are aligned in practice. A measured spectrum counts from the sample's Fermi level, and so lies several eV lower, so it's the distances between the lines here, the substrate's included, that compare with one. A shift is this line less the other, so that a positive one is a higher binding energy. Its initial-state part is the change in the depth of the shell's Kohn–Sham level without a hole, and its final-state part is the rest, which is negative where the hole is better screened. Satellites, multiplets and vibrations are left out.", "method": "Plane-wave PAW DFT in VASP 6.6.1, in r²SCAN, HSE06 and PBEsol, all on that one structure, with a cutoff of 450 eV, real-space projectors, Gaussian smearing of 0.05 eV, the Γ point, and the Coulomb kernel cut off across the vacuum. The PAW files are O, Y_sv, Mo_sv and F. Each energy is the difference of two self-consistent total energies, with and without the hole (ΔSCF). The hole is spherical and has no spin, and the rest of the core is frozen. The runs have no spin. The electron leaves the slab. Our own classical correction turns the thin slab, with a hole in every cell, into a thick solid with one hole. It treats the hole as a charge in a layered dielectric (after Komsa and Pasquarello, Phys. Rev. Lett. 110, 095505, 2013), whose permittivity is the slab's own answer to a field in r²SCAN. With a hole the bands' fillings are held, with few or no empty bands, so VASP's warnings of too few bands and of their order are expected. The energy is minimised until a step gains under 3 meV, or for at most 16 steps (twice, if those still gain over 30), in PBEsol from the ground state's orbitals, and then in each other functional from the last one's. That aims at the state which grows out of the ground state, though where the hole pulls an empty level down, electrons can drift into it. Charges are Bader's, from critic2, and count the hole's own. They're only a rough guide to a shift, since a hole makes its atom's basin swell, and the border between two atoms of one element moves easily. So a species' gain of Bader electrons overstates what the hole draws from the slab, most of all where its atom is bonded to the surface. A bond here is a distance within about 0.4 Å of the sum of two covalent radii.", "scale": "", "known_errors": "Our lab check was on OH, water and small molecules on oxides, half of them on TiO₂. r²SCAN missed 14 measured shifts between two lines of one element in one sample by 0.30 eV on average, or 11% of their mean size (HSE06 by 0.31 eV and PBEsol by 0.29 eV), and by 1.1 at most, and had the right sign in 14 of the 14 of 0.2 eV or more. It missed 4 distances between lines of unlike elements by 0.34 eV on average, or 0.16% (HSE06 by 0.26 eV and PBEsol by 0.53 eV), and by 0.5 at most. That met our own marks. It had no case like this one, with such a species on this sort of substrate, so these values' errors may be larger. A transition metal's own line in a compound is less sure: r²SCAN missed 6 measured shifts of Ti, Cr, Fe and Co between gases by 0.45 eV on average, or 18% (HSE06 by 0.30 eV). The scale of Mo and Y is set in a metallic crystal, and carries over to other materials less well. On such scales r²SCAN's binding energies of gases were off from measurements by -0.1 to +0.1 eV for Sn, -1.2 to -0.3 eV for Ti, -1.1 to -0.3 eV for Cr, +0.3 to +0.4 eV for Fe and +0.2 to +0.9 eV for Co (at most 0.3%), and no other element was tested. A distance between such a line and another element's has that error too, and shifts between like compounds should be surer. On the molecules by which we chose the PAW files, r²SCAN's shifts differed on average from those of all-electron PySCF, whose whole core relaxes, by 0.17 eV for Mo (3%; 4 molecules; 0.04 eV in the final-state part alone), 0.03 eV for F (3%; 8 molecules; 0.01 eV in the final-state part alone), 0.01 eV for Y (1%; 3 molecules; 0.03 eV in the final-state part alone) and 0.03 eV for O (2%; 8 molecules; 0.05 eV in the final-state part alone). In tests on a few insulators and semiconductors, a line moved by 0.03 eV on average and 0.16 at most with the holes twice as far apart, at the same coverage (21 holes, in PBEsol); by 0.03 eV on average and 0.10 at most with a thicker slab (9 holes, in PBEsol); by 0.01 eV on average and 0.08 at most with a finer k-mesh (15 holes, in PBEsol); by 0.03 eV on average and 0.13 at most with a cutoff of 600 eV and exact projectors (9 holes, in r²SCAN). Between our thin slabs of one compound, the distance of the substrate's own lines from each other varies by up to about 0.4 eV (0.7 in SrTiO₃). No shift of a surface species from a free molecule was checked against measurements, and such a one also has the error of the face's vacuum level. The lines are for this coverage, and include the field of the species in the other cells. In three PBEsol tests outside metals, a quarter of the coverage moved a line by 0.14 to 0.37 eV, or 14 to 27% of the species' change to the vacuum level. A line also depends on its structure: bonds 0.02 Å shorter moved one molecule's Hf 4f by 0.22 eV.", "substrate": {"about": "Its own lines are of a hole on one atom near the clean slab's middle, which is only 4 Å under its outermost atoms, moved by their initial-state shifts to the mean of that element's atoms there.", "binding_energy_eV": {"Y 3d5/2": {"r²SCAN": 160.76, "HSE06": 160.86, "PBEsol": 160.67}, "O 1s": {"r²SCAN": 533.81, "HSE06": 533.75, "PBEsol": 534.05}}, "standard_deviation_of_those_atoms'_levels_in_r²SCAN_eV": {"Y": 0.09, "O": 0.18}, "electronic_permittivity_in_the_slab's_middle_in_r²SCAN": 4.2, "change_of_the_vacuum_level_from_the_clean_face's_in_r²SCAN_eV": 0.5}, "lines": [{"line": "Mo 3d5/2", "atom": "Mo1", "which_is": "Mo in F5Mo, bonded to 5 F, and to O of the surface", "atoms_like_it_with_itself": 1, "bond_lengths_ang": {"F": [1.83, 1.84, 1.85, 1.86, 1.94], "surface O": [1.78]}, "height_over_the_clean_face's_outermost_heavy_atom_ang": 2.1, "binding_energy_eV": {"r²SCAN": null, "HSE06": null, "PBEsol": null}}, {"line": "F 1s", "atom": "F2", "which_is": "F, bonded to 3 Y of the surface", "atoms_like_it_with_itself": 1, "bond_lengths_ang": {"surface Y": [2.4, 2.42, 2.54]}, "height_over_the_clean_face's_outermost_heavy_atom_ang": 0.1, "binding_energy_eV": {"r²SCAN": 688.71, "HSE06": 688.61, "PBEsol": 688.72}, "shifts": [{"from": "free MoF6's F bonded to Mo", "eV": {"r²SCAN": -4.43, "HSE06": -4.6, "PBEsol": -4.38}, "initial-state_part_in_r²SCAN_eV": -3.62, "final-state_part_in_r²SCAN_eV": -0.81}], "in_r²SCAN": {"bader_charge_without_and_with_the_hole_e": [-0.85, -0.04], "species'_gain_of_bader_electrons_with_the_hole": 0.15, "correction_for_the_hole's_images_already_included_eV": 1.69}}, {"line": "F 1s", "atom": "F3", "which_is": "F in F5Mo, bonded to Mo, and to Y of the surface", "atoms_like_it_with_itself": 1, "bond_lengths_ang": {"Mo": [1.94], "surface Y": [2.38]}, "height_over_the_clean_face's_outermost_heavy_atom_ang": 1.6, "rerun": "So r²SCAN and HSE06 were run again from r²SCAN's own ground state, which stops sooner, with less of that transfer, and those are the values here. Where a transfer is real, the first value may be the better one. PBEsol's correction for the images takes the new dipole too. At first r²SCAN gave 690.18 eV.", "doubt": "Its energy was slow to settle, probably as electrons drifted into a level that the hole pulls down. So every functional's value may include some or all of that transfer, and a measured line may be split, or lie higher. ", "binding_energy_eV": {"r²SCAN": 690.34, "HSE06": 690.45, "PBEsol": 690.27}, "shifts": [{"from": "free MoF6's F bonded to Mo", "eV": {"r²SCAN": -2.8, "HSE06": -2.76, "PBEsol": -2.82}, "initial-state_part_in_r²SCAN_eV": -1.7, "final-state_part_in_r²SCAN_eV": -1.1}], "in_r²SCAN": {"bader_charge_without_and_with_the_hole_e": [-0.68, 0.01], "species'_gain_of_bader_electrons_with_the_hole": 0.33, "correction_for_the_hole's_images_already_included_eV": 1.82}}, {"line": "F 1s", "atom": "F4", "which_is": "F in F5Mo, bonded to Mo", "atoms_like_it_with_itself": 1, "bond_lengths_ang": {"Mo": [1.86]}, "height_over_the_clean_face's_outermost_heavy_atom_ang": 3.8, "rerun": "So r²SCAN and HSE06 were run again from r²SCAN's own ground state, which stops sooner, with less of that transfer, and those are the values here. Where a transfer is real, the first value may be the better one. PBEsol's correction for the images takes the new dipole too. At first r²SCAN gave 689.49 eV.", "doubt": "Its energy was slow to settle, probably as electrons drifted into a level that the hole pulls down. So every functional's value may include some or all of that transfer, and a measured line may be split, or lie higher. ", "binding_energy_eV": {"r²SCAN": 689.65, "HSE06": 689.84, "PBEsol": 689.6}, "shifts": [{"from": "free MoF6's F bonded to Mo", "eV": {"r²SCAN": -3.5, "HSE06": -3.37, "PBEsol": -3.5}, "initial-state_part_in_r²SCAN_eV": -1.94, "final-state_part_in_r²SCAN_eV": -1.56}], "in_r²SCAN": {"bader_charge_without_and_with_the_hole_e": [-0.58, 0.05], "species'_gain_of_bader_electrons_with_the_hole": 0.54, "correction_for_the_hole's_images_already_included_eV": 1.95}}, {"line": "F 1s", "atom": "F5", "which_is": "F in F5Mo, bonded to Mo", "atoms_like_it_with_itself": 3, "bond_lengths_ang": {"Mo": [1.84]}, "height_over_the_clean_face's_outermost_heavy_atom_ang": 2.5, "rerun": "So r²SCAN and HSE06 were run again from r²SCAN's own ground state, which stops sooner, with less of that transfer, and those are the values here. Where a transfer is real, the first value may be the better one. PBEsol's correction for the images takes the new dipole too. At first r²SCAN gave 689.93 eV.", "doubt": "Its energy was slow to settle, probably as electrons drifted into a level that the hole pulls down. So every functional's value may include some or all of that transfer, and a measured line may be split, or lie higher. ", "binding_energy_eV": {"r²SCAN": 690.23, "HSE06": 690.39, "PBEsol": 690.15}, "shifts": [{"from": "free MoF6's F bonded to Mo", "eV": {"r²SCAN": -2.91, "HSE06": -2.82, "PBEsol": -2.94}, "initial-state_part_in_r²SCAN_eV": -1.33, "final-state_part_in_r²SCAN_eV": -1.58}], "in_r²SCAN": {"bader_charge_without_and_with_the_hole_e": [-0.56, 0.04], "species'_gain_of_bader_electrons_with_the_hole": 0.45, "range_of_the_like_atoms'_initial-state_shifts_from_this_one_eV": [-0.11, 0.31], "correction_for_the_hole's_images_already_included_eV": 1.84}}, {"line": "Y 3d5/2", "atom": "Y6", "which_is": "surface Y bonded to 5 O, and to 2 F of the species", "atoms_like_it_with_itself": 1, "bond_lengths_ang": {"O": [2.14, 2.21, 2.26, 2.29, 2.81], "species F": [2.38, 2.42]}, "height_over_the_clean_face's_outermost_heavy_atom_ang": -0.8, "binding_energy_eV": {"r²SCAN": 161.19, "HSE06": 161.34, "PBEsol": 161.07}, "shifts": [{"from": "the substrate's own line", "eV": {"r²SCAN": 0.43, "HSE06": 0.47, "PBEsol": 0.4}, "initial-state_part_in_r²SCAN_eV": 0.31, "final-state_part_in_r²SCAN_eV": 0.12}], "in_r²SCAN": {"bader_charge_without_and_with_the_hole_e": [2.23, 2.56], "correction_for_the_hole's_images_already_included_eV": 1.63}}, {"line": "O 1s", "atom": "O7", "which_is": "surface O bonded to 3 Y, and to Mo of the species", "atoms_like_it_with_itself": 1, "bond_lengths_ang": {"Y": [2.47, 2.51, 2.81], "species Mo": [1.78]}, "height_over_the_clean_face's_outermost_heavy_atom_ang": 0.4, "rerun": "So r²SCAN and HSE06 were run again from r²SCAN's own ground state, which stops sooner, with less of that transfer, and those are the values here. Where a transfer is real, the first value may be the better one. PBEsol's correction for the images takes the new dipole too. At first r²SCAN gave 536.30 eV.", "doubt": "Its energy was slow to settle, probably as electrons drifted into a level that the hole pulls down. So every functional's value may include some or all of that transfer, and a measured line may be split, or lie higher. ", "binding_energy_eV": {"r²SCAN": 536.53, "HSE06": 536.76, "PBEsol": 536.5}, "shifts": [{"from": "the substrate's own line", "eV": {"r²SCAN": 2.72, "HSE06": 3.01, "PBEsol": 2.46}, "initial-state_part_in_r²SCAN_eV": 2.91, "final-state_part_in_r²SCAN_eV": -0.19}], "in_r²SCAN": {"bader_charge_without_and_with_the_hole_e": [-1.07, -0.72], "correction_for_the_hole's_images_already_included_eV": 1.72}}, {"line": "Y 3d5/2", "atom": "Y8", "which_is": "surface Y bonded to 5 O, and to F of the species", "atoms_like_it_with_itself": 2, "bond_lengths_ang": {"O": [2.19, 2.29, 2.29, 2.31, 2.35], "species F": [2.4]}, "height_over_the_clean_face's_outermost_heavy_atom_ang": -0.9, "binding_energy_eV": {"r²SCAN": 161.12, "HSE06": 161.24, "PBEsol": 161.01}, "shifts": [{"from": "the substrate's own line", "eV": {"r²SCAN": 0.36, "HSE06": 0.38, "PBEsol": 0.34}, "initial-state_part_in_r²SCAN_eV": 0.24, "final-state_part_in_r²SCAN_eV": 0.12}], "in_r²SCAN": {"bader_charge_without_and_with_the_hole_e": [2.24, 2.55], "range_of_the_like_atoms'_initial-state_shifts_from_this_one_eV": [0.0, 0.24], "correction_for_the_hole's_images_already_included_eV": 1.6}}], "agreement_of_the_functionals": {"shifts_whose_sign_they_agree_on": 7, "shifts_whose_sign_they_disagree_on": 0, "their_mean_span": "0.17 eV, or 7% of the shifts' mean size"}, "clean_face's_top_atoms'_binding_energies_in_r²SCAN_eV": ["O bonded to 3 Y, 0.3 Å deep: 533.09", "Y bonded to 6 O, 1.0 Å deep: 160.40", "Y bonded to 5 O, 0.8 Å deep: 160.79", "O bonded to 4 Y, 1.6 Å deep: 533.54"], "structure": {"about": "In Å, with z along the outward normal. The atoms with lines are numbered, and the rest of the species and the slab's nearest atoms follow.", "cell_ang": [[14.966, 0.0, 0.0], [-7.483, 12.961, 0.0], [0.0, 0.0, 22.0]], "atoms": ["Mo1 0.00 0.00 0.00", "F2 -3.57 0.13 -1.99", "F3 -1.36 1.29 -0.54", "F4 -0.71 0.34 1.69", "F5 1.20 1.35 0.32", "Y6 -1.72 1.42 -2.88", "O7 0.38 -0.04 -1.74", "Y8 -5.45 1.15 -3.06", "F 1.20 -1.25 0.58", "F -1.28 -1.33 -0.17", "O -3.49 2.06 -3.89", "O -7.44 0.37 -2.60", "O -1.69 3.60 -2.48", "O -1.69 -0.59 -3.91", "O -5.82 1.26 -5.32", "O 0.13 2.04 -4.08", "O -5.69 3.38 -2.60", "O -5.28 -1.11 -3.66", "Y 0.11 -1.89 -3.34", "Y 2.06 1.29 -3.04", "Y -3.30 -2.05 -3.26", "O 1.99 -0.76 -4.21", "O -1.47 -3.15 -2.66", "O 1.99 3.27 -2.16", "O 1.75 -3.06 -2.47", "O 3.75 0.18 -2.17", "Y -3.68 4.25 -2.98", "Y -7.39 -1.68 -3.41", "Y -5.22 -0.83 -5.95", "Y 0.30 4.31 -3.15", "Y -3.91 2.40 -5.99"]}, "run_times": ["the ground state of a slab in VASP, in PBEsol and then r²SCAN and then HSE06, with its answer to a field (127 atoms): 6,243 s on 16 vCPUs (Intel Xeon).", "a core hole of a slab in VASP, in PBEsol and then r²SCAN and then HSE06, 8 runs (127 atoms): 3,654 to 6,403 s each on 16 vCPUs (AMD EPYC, Intel Xeon).", "a core hole of a slab in VASP, in r²SCAN and then HSE06, 5 runs (127 atoms): 3,460 to 6,367 s each on 16 vCPUs (AMD EPYC, Intel Xeon)."]}